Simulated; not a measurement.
{"material": "A free film of α (corundum, R-3c) Al2O3 with (10-10) faces, 12 layers of cations thick, at its crystal's own lattice, with 6 × (HF taken up) on each face of the cell", "series": ["A free film of α (corundum, R-3c) Al2O3 with (10-10) faces, 12 layers of cations thick, at its crystal's own lattice, with both faces ended alike. What changes is the ending.", "A free film of α (corundum, R-3c) Al2O3 with (10-10) faces, 12 layers of cations thick, at its crystal's own lattice, with n × (HF taken up) on each face of the cell. What changes is the number n."], "method": "Plane-wave PAW DFT in VASP 6.6.1, with static nuclei and a 600 eV cutoff, on a neutral periodic film of Al48O72F12H12 with 14 Å of vacuum and a dipole correction. It was cut from the crystal's r²SCAN+rVV10 structure (indexed on a cell of 4.750, 4.750 and 12.963 Å at 90.0°, 90.0° and 120.0°), with a face of 4.750 × 12.963 Å at 90.0°. Energies are on a 2×1 k-mesh that is shifted off Γ. There is no vibrational energy, substrate or electrode. The learned potential PET-MAD, with an electrostatic term of ours, relaxed 1971 arrangements of a face on 3 cuts of the crystal, with the inside held, and then 96 whole films. With its steps, r²SCAN+rVV10 relaxed 8 structures, and this is the lowest that keeps the phase. The others ended +0.11, +0.33, +0.41, +0.43, +0.47, +0.47 and +0.48 eV from it. No larger cell was searched, and no other phase unless the film fell into it. Every atom was free, with no symmetry. The other functionals' values are single points on that structure and on its crystal's. By our own marks, a film keeps its phase if at most a twentieth of its middle layers' bonds break, as few are new, and as vectors they lie within 0.35 Å of the crystal's on average. A bond that moves by over 1.2 Å counts as broken.", "known_errors": ["We have no measured energy for this sort of ending.", "The crystals' ionisation energies in HSE06, one-shot or self-consistent, against 9 from photoemission on oxides and GaN: 7% off on average (our mark is 10%), and 3 are too large in size; the changes between them are 71% off (mark 50%), and 24 of 27 go the right way. This missed our marks.", "A search with twice the effort, from another seed, found a lower form, by over 0.02 J/m², in 3 of 34 films with an ending or moved ions that keep their phase. The largest gain was 0.09 J/m², or 8% of their mean surface energy.", "The records give the forms so found, but a film with no such start may have missed as much.", "With hydrogen on the faces, the levels depend on which of several nearly tied arrangements is lowest. In 33 of our first 94 watered films with several forms, those within 0.1 eV of each other differed by over 0.5 eV in the vacuum's step, and by up to 1.9 eV, or 30% of an ionisation energy.", "In PBEsol, Quantum ESPRESSO's energies for each area differ from VASP's by 1.1% on average, in 82 of our bare films.", "On average over the 27 of our bare Al2O3 films that had both, one-shot HSE06 differs from self-consistent HSE06 by 0.2% in the energy for each area, +0.06 eV (+0.8%) in the ionisation energy and -0.01 eV (-0.2%) in the gap."], "doubts": ["It was cut through a plane of cations, which left at least one face grooved or stepped, with its outer plane only partly filled. Its layers here are equal groups of cations in order of their heights as cut, and one may span two planes."], "thickness_at_the_crystal's_density_nm": 1.65, "r²SCAN+rVV10_phase": "Of the 144 bonds that its middle has as cut, it has broken 0, and it has made 0 new. As vectors they lie 0.01 Å from the crystal's. The coordination there is 5.8. So it keeps its phase.", "energies": {"about": "The film's energy over that of its crystal and the gases, for the area of its two faces, so it's their mean. The cell takes up 12 HF, as free molecules at 0 K.", "surface_energy_J_per_m2": {"r²SCAN+rVV10": -1.123, "r²SCAN": -1.194, "PBEsol": -1.065, "LDA": -1.406}, "the_compound's_usual_phase": "α (corundum, R-3c)", "the_film's_energy_over_that_phase's_crystal_and_the_gases_meV_per_cation": {"r²SCAN+rVV10": -179.9, "r²SCAN": -191.2, "PBEsol": -170.5, "LDA": -225.1}, "coverage": "9.74 × (HF taken up) per nm²", "energy_of_the_change_from_the_bare_film_eV": {"for": "each (HF taken up)", "r²SCAN+rVV10": -2.423, "r²SCAN": -2.302, "PBEsol": -2.152, "LDA": -2.564, "methods_agree_on_the_sign": "yes"}}, "r²SCAN+rVV10_stress": {"about": "The film's stress beyond its crystal's, as the mean of its two faces. It's positive where a face would shrink, and x is along the cell's first axis.", "surface_stress_N_per_m": {"xx": -0.22, "yy": -1.85, "xy": 0.32}}, "levels_eV": {"the_top's_vacuum_over_the_bottom's": {"r²SCAN+rVV10": 0.0, "r²SCAN": 0.0, "PBEsol": 0.0, "LDA": 0.0}}, "r²SCAN+rVV10_structure": {"about": "Coordinations are Hoppe's effective ones, with their weighted bond lengths. An anion's charge is Bader's, with its hydrogens'. A face's anions are those down to 1.2 Å under its outer layer of cations.", "space_group_within_0.05_A": "P-1", "its_cut_leaves_two_like_faces": true, "the_crystal": {"coordination": 5.8, "bond_A": 1.899, "bader_charge_e": 2.52, "anions": ["6 O on 4 cations at 1.91 Å, -1.68 e"]}, "layers_of_cations_from_the_top": {"coordination": [5.4, 5.8, 5.8, 5.8, 5.8, 5.8, 5.8, 5.8, 5.8, 5.8, 5.7, 5.4], "bond_A": [1.845, 1.886, 1.895, 1.901, 1.898, 1.898, 1.898, 1.898, 1.901, 1.895, 1.886, 1.845], "bader_charge_e": [2.53, 2.52, 2.52, 2.52, 2.52, 2.52, 2.52, 2.52, 2.52, 2.52, 2.52, 2.53]}, "each_face's_anions_and_any_foreign_ones_inside": {"top": ["3 F on 1 cation at 1.71 Å, -0.85 e", "3 F on 2 cations at 1.82 Å, -0.88 e", "1 O on 3 cations at 1.81 Å, -1.64 e", "3 O on 4 cations at 1.91 Å, -1.67 e", "1 OH on 2 cations at 1.88 Å, -0.81 e", "3 OH on 3 cations at 1.96 Å, -0.85 e", "1 OH2 on 1 cation at 1.89 Å, -0.01 e"], "bottom": ["3 F on 1 cation at 1.71 Å, -0.85 e", "3 F on 2 cations at 1.82 Å, -0.88 e", "1 O on 3 cations at 1.81 Å, -1.64 e", "3 O on 4 cations at 1.91 Å, -1.67 e", "1 OH on 2 cations at 1.88 Å, -0.81 e", "3 OH on 3 cations at 1.96 Å, -0.85 e", "1 OH2 on 1 cation at 1.89 Å, -0.01 e"]}, "cell_A": [[4.75, 0.0, 0.0], [0.0, 12.963, 0.0], [0.0, 0.0, 33.1]], "fractional_positions": {"F": "0.6286 0.7303 0.7889; 0.6428 0.0883 0.7861; 0.3522 0.9120 0.7837; 0.1318 0.4218 0.7480; 0.1651 0.0813 0.7478; 0.6613 0.4161 0.7060; 0.3389 0.9172 0.2940; 0.8352 0.2520 0.2522; 0.8685 0.9115 0.2520; 0.6481 0.4212 0.2163; 0.3578 0.2448 0.2139; 0.3714 0.6027 0.2111", "H": "0.7810 0.6316 0.7741; 0.9194 0.9137 0.7728; 0.8572 0.2362 0.7706; 0.9299 0.5185 0.7606; 0.4448 0.2537 0.7289; 0.4350 0.5752 0.7286; 0.5653 0.7581 0.2714; 0.5554 0.0797 0.2711; 0.0706 0.8148 0.2393; 0.1431 0.0971 0.2294; 0.0809 0.4196 0.2272; 0.2192 0.7017 0.2259", "O": "0.8270 0.5809 0.7522; 0.8020 0.9107 0.7488; 0.8376 0.2478 0.7420; 0.1548 0.7506 0.7415; 0.3504 0.9178 0.7104; 0.6874 0.7485 0.7068; 0.3099 0.2485 0.7065; 0.6529 0.0801 0.7036; 0.3334 0.5819 0.7031; 0.8502 0.2488 0.6694; 0.1509 0.7492 0.6669; 0.8025 0.5834 0.6668; 0.1928 0.0838 0.6657; 0.1530 0.4156 0.6635; 0.8492 0.9158 0.6623; 0.3450 0.5833 0.6281; 0.6540 0.0828 0.6273; 0.6931 0.4169 0.6247; 0.3078 0.9172 0.6238; 0.3484 0.2498 0.6211; 0.6525 0.7503 0.6201; 0.1534 0.4168 0.5869; 0.8473 0.9168 0.5859; 0.8073 0.2502 0.5831; 0.1937 0.7502 0.5822; 0.8458 0.5834 0.5798; 0.1534 0.0834 0.5793; 0.3473 0.2501 0.5450; 0.6530 0.7500 0.5444; 0.3057 0.5830 0.5416; 0.6940 0.0835 0.5412; 0.6534 0.4167 0.5384; 0.3472 0.9169 0.5377; 0.8469 0.5834 0.5036; 0.1536 0.0834 0.5032; 0.1936 0.4165 0.5004; 0.8067 0.9169 0.4996; 0.8467 0.2499 0.4968; 0.1533 0.7500 0.4964; 0.6531 0.4165 0.4623; 0.3469 0.9167 0.4616; 0.3063 0.2499 0.4588; 0.6945 0.7504 0.4584; 0.3472 0.5833 0.4556; 0.6531 0.0833 0.4550; 0.8468 0.2500 0.4207; 0.1544 0.7500 0.4202; 0.8065 0.5831 0.4178; 0.1930 0.0832 0.4169; 0.1529 0.4166 0.4141; 0.8468 0.9166 0.4131; 0.3477 0.5830 0.3799; 0.6518 0.0836 0.3789; 0.6925 0.4162 0.3762; 0.3070 0.9165 0.3753; 0.3462 0.2506 0.3727; 0.6551 0.7501 0.3719; 0.1510 0.4175 0.3377; 0.8471 0.9178 0.3365; 0.8074 0.2496 0.3343; 0.1977 0.7499 0.3332; 0.8494 0.5842 0.3331; 0.1500 0.0845 0.3306; 0.6669 0.7514 0.2968; 0.3473 0.2532 0.2964; 0.6902 0.0848 0.2935; 0.3129 0.5849 0.2933; 0.6498 0.4155 0.2896; 0.8455 0.5827 0.2585; 0.1625 0.0855 0.2580; 0.1982 0.4226 0.2512; 0.1734 0.7524 0.2478", "Al": "0.4881 0.8053 0.7511; 0.4988 0.0132 0.7501; 0.9917 0.6544 0.7091; 0.9974 0.3488 0.7090; 0.9906 0.1457 0.7078; 0.0114 0.8492 0.7067; 0.5014 0.9797 0.6661; 0.4954 0.4831 0.6653; 0.4992 0.6886 0.6649; 0.5042 0.1815 0.6647; 0.9960 0.5190 0.6250; 0.0014 0.3148 0.6249; 0.0020 0.0183 0.6243; 0.9996 0.8153 0.6236; 0.5006 0.3518 0.5832; 0.4988 0.6484 0.5827; 0.5004 0.1479 0.5825; 0.5000 0.8523 0.5824; 0.0003 0.4814 0.5419; 0.0003 0.1854 0.5415; 0.9993 0.6853 0.5412; 0.0003 0.9817 0.5412; 0.5002 0.5184 0.5003; 0.5002 0.3148 0.5002; 0.5002 0.0185 0.4998; 0.5000 0.8149 0.4997; 0.0000 0.3517 0.4588; 0.0009 0.6481 0.4588; 0.0000 0.1480 0.4585; 0.0000 0.8520 0.4581; 0.5003 0.4811 0.4176; 0.4999 0.1854 0.4175; 0.5014 0.6850 0.4173; 0.4996 0.9816 0.4168; 0.0007 0.5181 0.3765; 0.9982 0.3150 0.3757; 0.9987 0.0185 0.3752; 0.0041 0.8143 0.3750; 0.4959 0.1518 0.3353; 0.5012 0.6447 0.3351; 0.5046 0.8502 0.3347; 0.4988 0.3536 0.3339; 0.9889 0.4841 0.2933; 0.0095 0.1876 0.2922; 0.0027 0.9845 0.2909; 0.0086 0.6789 0.2909; 0.5015 0.3200 0.2500; 0.5122 0.5279 0.2489"}}, "notes_on_the_results": {"doubts": ["The bare film that its change counts from lies on another cut of the crystal, so that change includes rearranging the film from one cut to the other."]}, "run_times": ["a crystal's r²SCAN+rVV10 relaxation in VASP, with steps from PET-MAD (10 atoms): 409 s on 8 vCPUs (AMD EPYC).", "a search of the faces with the learned potential PET-MAD, 10 runs (120 to 144 atoms): 308 to 1,106 s each on 16 vCPUs (AMD EPYC, Intel Xeon).", "a film's r²SCAN+rVV10 relaxation in VASP, with steps from PET-MAD, 15 runs (120 to 144 atoms): 867 to 2,160 s each on 32 vCPUs (AMD EPYC, Intel Xeon).", "relaxations with the learned potential PET-MAD, 6 runs (120 to 144 atoms): 42 to 75 s each on 8 vCPUs (AMD EPYC, Intel Xeon).", "a film's single points in VASP, in r²SCAN+rVV10, r²SCAN, PBEsol and the LDA, with Bader's charges by critic2, 2 runs (120 to 144 atoms): 1,621 to 1,706 s each on 32 vCPUs (AMD EPYC, Intel Xeon).", "a crystal's single points in VASP, in r²SCAN+rVV10, r²SCAN, PBEsol and the LDA, with Bader's charges by critic2, 2 runs (10 atoms): 185 to 321 s each on 8 vCPUs (AMD EPYC).", "a molecule's r²SCAN+rVV10 relaxation in VASP, and its single points in the other functionals (2 atoms): 496 s on 16 vCPUs (AMD EPYC).", "a crystal's one-shot HSE06 single point in VASP, after one in r²SCAN+rVV10 (10 atoms): 212 s on 8 vCPUs (AMD EPYC).", "a crystal's one-shot HSE06 single point in VASP, after one in r²SCAN+rVV10 (10 atoms): 375 s on 16 vCPUs (AMD EPYC)."]}